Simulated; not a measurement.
{"formula": "ScHfRh2", "space_group": "Fm-3m", "property": "orbital make-up of the electronic states", "method": {"name": "r²SCAN, with Löwdin's projections of the states", "program": "our DFT code", "known_error": "In our tests on 61 crystals, our DFT code and VASP agreed within 0.05 eV on a centre and 1 point on a share nine times in ten, but another choice of orbitals often changes a share by 10 to 60% of itself, and typically moves a centre by 0.1 eV, or by 0.3 for an early metal's d and 0.7 for a metal's p."}, "notes": ["Our DFT code projects the states on free atoms' orbitals, made orthogonal by Löwdin's method, and our own script averages over energy, so counts and shares are approximate.", "A shell's centre is the mean energy of the middle 80% of its filled states, over all its element's atoms, and its marks are the means around their 10% and 90% points. Its count includes its share of the bonds, so a formally empty shell has one too.", "Energies are from the Fermi level, and states are counted down to −12 eV, or −17 for Sc 3d and Hf 5d. A shell may have gaps between its marks, so its centre is a mean and needn't be a level. Weight in a distant band can pull a mark far out, and the centre too.", "Densities of states are of both spins, and are converged to about 5%, except beside narrow peaks and in dips. Those at the Fermi level are averaged over about 0.1 eV, so beside a steep edge they take in its tail.", "The rest of the states lies in shells that aren't named, such as most elements' outer s, or in no orbital, as between the atoms. Most metals' empty p shells aren't projected on, so their neighbours' counts and shares take in part of that weight.", "The d shell of Sc is wide enough to take in part of the neighbours' states, so its weight in the filled states and at the Fermi level can be too high.", "These states are calculated without spin–orbit coupling, which would split Hf 5d."], "values": {"filled_shells": {"Sc 3d": {"electrons_per_atom": 1.8, "centre_eV": -3.01, "lower_mark_eV": -4.8, "upper_mark_eV": -0.7}, "Hf 5d": {"electrons_per_atom": 2.8, "centre_eV": -3.25, "lower_mark_eV": -4.8, "upper_mark_eV": -0.8}, "Rh 4d": {"electrons_per_atom": 8.4, "centre_eV": -3.3, "lower_mark_eV": -4.6, "upper_mark_eV": -1.9}}, "states_at_the_fermi_level_per_eV_per_atom": 0.78, "mean_states_per_eV_per_atom_in_ranges_from_the_fermi_level": {"−1.5 to 0 eV": 0.37, "−0.3 to 0 eV": 0.64, "0 to 0.3 eV": 0.78, "0 to 1.5 eV": 1.04}, "shares_at_the_fermi_level_percent": {"Rh 4d": 43, "Hf 5d": 24, "Sc 3d": 16, "the rest": 17}, "states_at_the_fermi_level_per_eV_per_atom_of_its_element": {"Sc 3d": 0.51, "Hf 5d": 0.75, "Rh 4d": 0.68}}, "structure": {"cell": {"a": 6.468}, "sites": [["Sc", "4a", 0, 0, 0], ["Hf", "4b", 0.5, 0.5, 0.5], ["Rh", "8c", 0.25, 0.25, 0.25]], "relaxed_in": "r²SCAN", "starting_structure": "a calculated one from the Materials Project"}, "ground_state": {"method": "r²SCAN", "program": "our DFT code", "energy_above_hull_meV_per_atom": 22, "magnetic_order": "none"}, "notes_on_the_results": {"notes": ["Within 1.5 eV of the Fermi level the density of states, per eV and atom and averaged over about 0.1 eV, is highest (1.46) at the upper end of that range. Within 1.5 eV of the Fermi level it is lowest (0.20) at −0.90 eV."]}, "run_times": {"this_property": ["Our DFT code, r²SCAN single point with density of states (4 atoms, 10×10×10 k-mesh, 18×18×18 k-mesh for the density of states): 16 s on 4 vCPUs (AMD EPYC)."]}}